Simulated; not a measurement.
{"formula": "Cs3ZnF6", "space_group": "C2/m", "property": "relaxed structure and formation energy", "method": {"name": "r²SCAN", "program": "dft", "known_error": "On oxides and halides in our tests, it missed measured formation enthalpies by 0.07 eV per atom and volumes by 1% on average. Its competing phases and elements may have used any of our builds. Put on one zero, their energies agreed within 0.13 meV per atom in nine of ten, but about one magnetic run in fifty ended in another state."}, "notes": ["The hull is built from a list of measured and predicted phases of these elements, in the same method. Most of those were relaxed by a learned potential and then loosely by DFT, which in a few left the potential's cell as it was.", "The states at the Fermi level are averaged over about 0.1 eV.", "A label such as Cs1 counts that element's sites, in the structure's order.", "The formation energy is relative to bcc Cs, hcp Zn and F₂ molecules.", "Our list of phases has no other structure of this formula, so none was compared.", "Without a U, r²SCAN can turn an insulating oxide or halide with moments into a metal.", "r²SCAN can give a metal moments that are too large, or that the real one lacks, and can choose the wrong order."], "caution": "Some of these results are doubtful; see the notes after them.", "structure": {"cell": {"a": 11.427, "b": 6.547, "c": 6.731, "beta": 124.96}, "sites": [["Cs", "2a", 0, 0, 0], ["Cs", "4i", 0.2457, 0, 0.743], ["Zn", "2d", 0, 0.5, 0.5], ["F", "4i", 0.2954, 0, 0.25], ["F", "8j", 0.0258, 0.2896, 0.3235]], "relaxed_in": "r²SCAN", "before_relaxation": {"source": "a calculated one from the Open Quantum Materials Database", "space_group": "P-1", "cell": {"a": 6.228, "b": 6.271, "c": 6.498, "alpha": 90.12, "beta": 117.91, "gamma": 119.49}, "sites": [["Cs", "1a", 0, 0, 0], ["Cs", "2i", 0.498, 0.7447, 0.2494], ["Zn", "1g", 0, 0.5, 0.5], ["F", "2i", 0.0186, 0.25, 0.3415], ["F", "2i", 0.046, 0.3526, 0.7705], ["F", "2i", 0.4282, 0.7393, 0.6747]]}}, "values": {"formation_energy_eV_per_atom": -2.606, "energy_above_hull_meV_per_atom": 6, "cohesive_energy_eV_per_atom": 3.49, "band_gap_eV": 0.0, "states_at_fermi_level_per_eV_per_atom": 0.5, "unenhanced_sommerfeld_coefficient_mJ_per_K2_per_mol_of_atoms": 1.18, "density_g_per_cm3": 4.65, "volume_Å3_per_atom": 20.64, "magnetic_order": "ferromagnetic", "kind_of_order_is_decided_in_this_method": false, "net_moment_μB_per_formula_unit": 1.0, "dimensions_of_bonding": 3, "is_polar": false, "nearest_neighbours_Å": {"Zn–F": 1.95, "Cs–F": 2.77}, "neighbours": {"Cs1": "6 F (4 at 2.77 and 2 at 2.78 Å) [CsF₆ octahedron, angles 86 to 94°]", "Cs2": "12 F at 3.12 to 3.67 Å [distorted CsF₁₂ cuboctahedron]", "Zn": "6 F at 1.95 Å [ZnF₆ octahedron]", "F1": "1 Zn at 1.95 Å and 5 Cs (1 at 2.78 and 4 at 3.12 to 3.67 Å)", "F2": "1 Zn at 1.95 Å and 5 Cs (1 at 2.77 and 4 at 3.12 to 3.62 Å)"}, "lowest_mixture_of_other_formulas": [{"formula": "Cs2ZnF5", "space_group": "P4/mmm", "share_of_atoms": 0.8, "formation_energy_eV_per_atom": -2.551, "structure_is_from": "Alexandria"}, {"formula": "CsF", "space_group": "Fm-3m", "share_of_atoms": 0.2, "formation_energy_eV_per_atom": -2.856, "structure_is_from": "the Materials Project"}], "energy_above_that_mixture_meV_per_atom": 6}, "notes_on_the_results": {"notes": ["DFT reaches this structure both by itself and after a learned potential has taken the relaxation's first steps. No distortion of lower symmetry was looked for, except any that an order of spins or orbitals brings, so the crystal may be unstable against one.", "The crystal's relaxation began in space group P-1 with 10 atoms in the primitive cell, and ended within 0.03 Å of the higher symmetry of space group C2/m.", "The magnetic order is undecided, since the lowest states are too close to rank with confidence."]}, "run_times": {"relaxation_and_ground_state": ["The learned potential PET-MAD, first guess at the structure, which DFT may not use (10 atoms): 12 s on 4 vCPUs (AMD EPYC).", "r²SCAN single point, 3 runs (10 atoms): from 13 s (5×5×5 k-mesh, light settings) to 30 s (48 k-points, spin-polarised) on 4 vCPUs (Intel Xeon), summing to 61 s.", "r²SCAN single point, 12 runs (spin-polarised, light settings): from 7 s (10 atoms, 5×5×5 k-mesh) to 61 s (40 atoms, 36 k-points) on 16 vCPUs, summing to 3.6 min.", "r²SCAN relaxation, 6 runs: from 27 s (10 atoms, 6×6×6 k-mesh, 8 steps) to 1.9 min (20 atoms, 256 k-points, spin-polarised, 2 steps) on 16 vCPUs (Intel Xeon), summing to 6.0 min.", "r²SCAN single point with band energies, 2 runs (10 atoms, 8×8×8 k-mesh, spin-polarised): 53 s (bands at 35 k-points) and 62 s (bands at 504 k-points) on 16 vCPUs (Intel Xeon).", "Together these used 3.2 vCPU-hours."]}}